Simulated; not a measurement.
{"formula": "CaH2", "space_group": "Pnma", "property": "point defect", "of": {"defect": "Y on Ca's site"}, "method": {"name": "HSE06 supercell at one k-point, with the atoms held where r²SCAN left them after a search in PBEsol, and corrected for its size", "program": "VASP 6.6.1, with our DFT code for the band gap and the permittivities, and pydefect 0.10.1 for the correction"}, "notes": ["Charges from +1 to −1 were calculated, in a supercell of 72 atoms whose images lie 9.6 Å apart. There, at one mean-value k-point, away from Γ, VASP relaxed ten defect structures with PBEsol, and then, with r²SCAN, the best at each charge that the defect held. A relaxation stops, often at its first step in the second functional, once it is predicted to gain under 4 meV more in the first or 8 meV in the second, and that gain is counted. One that runs out of steps may have up to 50 meV left. The size correction (after Kumagai and Oba) uses a static permittivity of 10.5 to 11.1 by axis.", "Only the nearest neighbours are listed, so longer bonds may be left out.", "The remaining notes are on the crystal's structure and ground state.", "The gap in r²SCAN is typically 20 to 30% too narrow, by our tests."], "caution": "Some of these results are doubtful; see the notes after them.", "structure": {"cell": {"a": 5.888, "b": 3.555, "c": 6.759}, "sites": [["Ca", "4c", 0.2392, 0.25, 0.1111], ["H", "4c", 0.3557, 0.25, 0.4278], ["H", "4c", 0.4737, 0.25, 0.8238]], "relaxed_in": "r²SCAN", "starting_structure": "a measured one from the Crystallography Open Database"}, "values": {"host_band_gap_eV": 4.05, "stable_charges": [1, 0], "transition_levels": [{"charges": "+1/0", "above_valence_band_eV": null, "below_conduction_band_eV": null}]}, "ground_state": {"method": "r²SCAN", "program": "our DFT code", "energy_above_hull_meV_per_atom": 0, "magnetic_order": "none"}, "notes_on_the_results": {"notes": ["VASP then ran HSE06 on three of the defect's structures and on the perfect cell, with the atoms held. Those are the states that were stable in r²SCAN or might become so, and the hybrid hasn't tested any other charge. The valence-band top is the perfect cell's highest level, moved by r²SCAN's step from its k-point to the true top, and the gap of 4.1 eV is HSE06's by our DFT code.", "A carrier is widely spread in the hybrid. In so small a cell its exchange with itself and the size correction then make its level too deep, so that isn't settled.", "A charge of −1 isn't counted, since its last carriers are probably the band's own, which only so small a cell holds near the defect.", "As the Fermi level rises through the gap, the defect's charge seems to go from +1 to 0, then −1. (+1/0) isn't settled, and came out 3.69 eV above the valence-band top and 0.37 eV below the conduction-band bottom. (0/−1) isn't settled, and came out 4.03 eV above the valence-band top and 0.02 eV below the conduction-band bottom.", "Counting from the valence-band top, the study from r²SCAN's energies, in the same gap, has (+1/0) at 3.79 eV.", "At a charge of +1, it has 9 H at 2.15 to 2.37 Å, where Ca had 9 H at 2.24 to 2.61 Å. At a charge of 0, with one unpaired electron, it has 9 H at 2.16 to 2.41 Å, where Ca had 9 H at 2.24 to 2.61 Å. At a charge of −1, it has 9 H at 2.16 to 2.45 Å, where Ca had 9 H at 2.24 to 2.61 Å.", "At a charge of 0 and −1 a carrier has a wide orbital, which in so small a cell gains up to 0.15 eV too much by exchange with itself, so it may be bound that much less.", "At a charge of −1 the extra electrons spread widely from each of the search's usual starting structures that settled in PBEsol, whose conduction band lies too low. So four distorted starting structures were relaxed again at a k-point where that band lies 0.34 eV higher. None gave a settled structure with those electrons localised in the gap. A DX centre isn't ruled out.", "HSE06 often makes so wide a gap too narrow, by a few tenths of an eV or, in the widest, by over 2 eV, so levels may lie further from one edge or both than is given, and one just inside the true gap may be missed.", "The remaining notes are on the crystal's structure and ground state.", "Only estimates put some other structures of this formula higher, so one may still be lower. They rest partly on a stored DFT result in VASP's r²SCAN, shifted by a fit to the scale of our DFT code's r²SCAN, and partly on a structure that a learned potential relaxed, and DFT didn't."], "on_the_method": {"known_error": "Twenty donors' levels were 0.13 eV from measured ones on average, but the eight deeper than 0.1 eV were 0.3 off and the worst 1.2."}}, "run_times": {"this_property": ["Our DFT code, r²SCAN single point (12 atoms, 60 k-points): 5 s on 4 vCPUs (AMD EPYC).", "Our DFT code, HSE06 single point with band energies (12 atoms, 54 k-points, bands at 5 k-points): 27 s on 16 vCPUs (AMD EPYC).", "Our DFT code, r²SCAN single point with band energies (12 atoms, 160 k-points, bands at 4 k-points): 8 s on 4 vCPUs (AMD EPYC).", "Our DFT code, r²SCAN DFPT Γ-point phonons, permittivity and Born charges with their ground state (12 atoms, 60 k-points, further k-points of its own for the field's response): 12 s on 16 vCPUs (AMD EPYC).", "pydefect, finite-size charge corrections, 12 runs: 2 to 3 s each on 4 vCPUs (AMD EPYC), summing to 33 s.", "Its runs, timed or not, include those on the perfect crystal, and the semilocal search for the defect's structures."]}}